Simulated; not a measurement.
{"formula": "Fe2CoGe", "space_group": "P4/mmm", "property": "magnetocrystalline anisotropy and orbital moments", "method": {"name": "r²SCAN with spin–orbit coupling, in the projected form, by second variation, summed by tetrahedra, without the spins' canting", "program": "dft", "known_error": "On 20 ferromagnetic metals in our tests, given their measured structures and orders, it had the measured easy direction for 16 and the anisotropy constant within a factor of two for 10, but another order can reverse its sign. r²SCAN has no unique form for spins that can tilt. On 60 random magnets with small cells, in the DFT code but with smearing, older PAW data and coarser k-meshes, the spin–orbit part in its multicollinear form, which we trust less, differed from the projected form's by a median of 21%, and had the other sign for 6."}, "notes": ["The anisotropy field is 2K/M, the magnetic hardness is √(K/μ₀M²), and the bound on the energy product is for a coercivity as large as that field.", "The anisotropy is for 0 K, and includes the dipolar energy. We haven't tested the orbital moments against measurements.", "The remaining notes are on the crystal's structure and ground state.", "r²SCAN puts the magnetic metals Cr, Fe and Co too low in energy beside many of their compounds, so one that has been made can seem unstable, most of all where that element is among its competing phases.", "r²SCAN can give a metal moments that are too large, or that the real one lacks, and can choose the wrong order."], "structure": {"cell": {"a": 3.607, "c": 3.755}, "sites": [["Fe", "2e", 0, 0.5, 0.5], ["Co", "1a", 0, 0, 0], ["Ge", "1c", 0.5, 0.5, 0]], "relaxed_in": "r²SCAN", "starting_structure": "a calculated one from the Alexandria database"}, "values": {"anisotropy_constant_MJ_per_m3": 0.35, "anisotropy_energy_meV_per_magnetic_atom": 0.035, "easy_axis": "c", "direction_is_clear_of_the_k_point_error": true, "anisotropy_field_T": 0.5, "magnetic_hardness_parameter": 0.38, "bound_on_the_energy_product_kJ_per_m3": 494, "spin_magnetisation_T": 1.75, "orbital_moments_μB": {"spins along c": {"Fe": 0.053, "Co": 0.078}, "spins along a": {"Fe": 0.055, "Co": 0.075}}}, "measured": ["Measured on Fe2CoGe (F-43m): saturation moment per atom 1.35 μB (polycrystal, 5 K, SQUID magnetometry at 5 T).", "Measured on Fe2CoGe (F-43m): saturation moment per atom 1.25 μB (polycrystal, 5 K, SQUID magnetometry at 5 T)."], "ground_state": {"method": "r²SCAN", "program": "dft", "energy_above_hull_meV_per_atom": 91, "magnetic_order": "ferromagnetic"}, "notes_on_the_results": {"notes": ["Spin–orbit coupling is added to the collinear state by second variation. In r²SCAN the spin moments within atomic spheres are Fe 2.88, Co 1.84, Ge −0.08 μB. The magnetic atoms are taken to be those of Fe and Co.", "The easy axis is c. Spins at right angles to it, along a, cost 0.0351 meV per magnetic atom more, so K = 0.345 MJ/m³, to within about 0.033 from the k-points and how they are summed.", "In meV per magnetic atom, the energy along a less that along c is made of +0.055 from spin–orbit coupling in second variation with smearing, −0.003 from removing the smearing and −0.017 from the dipolar fields between the atoms (without a sample's shape). Half the change in each element's spin–orbit energy is Fe +0.029, Co +0.032, Ge −0.007. That splits what two elements cause together equally between them, and would add up to the first part if second order were exact.", "Orbital moments are means over a site's atoms, projected on orthogonalised (Löwdin) atomic orbitals, in second variation, and positive where parallel to the atom's spin.", "The dipolar part is summed over the spin density of the run without spin–orbit coupling. It leaves out each atom's field on itself, taking an atom to be all the points that lie nearest to it.", "In its projected form, r²SCAN sees the spin density only along the direction that is being tested, so a tilt of the spins away from that direction has no exchange field. Symmetry lets the spins cant when they lie along some of these directions. The projected form leaves out the energy of that canting, which can exceed the whole anisotropy, and reverse its sign.", "The finest k-mesh has 6,912 points. The directions' energies are summed on it by tetrahedra, which have no smearing but converge more slowly with the k-mesh. The density, the spin and orbital moments and the elements' shares have a Gaussian smearing of 0.1 eV. The PAW data and the cutoff, of 561 eV, are the defaults of the DFT code.", "The remaining notes are on the crystal's structure and ground state.", "Another structure of this formula, one built by analogy with a form of Fe₂CoSi, in space group F-43m, lies 43 meV per atom below the crystal."]}, "run_times": {"this_property": ["r²SCAN single point (4 atoms, 864 k-points, spin-polarised): 14 s on 4 vCPUs (Intel Xeon).", "NumPy and SciPy, dipolar sum over the spin density: 2 s on 4 vCPUs (Intel Xeon).", "r²SCAN single point with force-theorem magnetic anisotropy, continued from the converged state (4 atoms, 864 k-points, 6,912-point k-mesh for the non-self-consistent bands, spin-polarised): 93 s on 4 vCPUs (Intel Xeon).", "Together these used 7.3 vCPU-minutes."]}}